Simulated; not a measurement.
{"film": "MoSi2", "face": "tetragonal MoSi₂(110)", "precursor": "MoCl5", "co_reactants": ["SiCl4", "H2"], "about": "A calculated cycle of thermal atomic layer deposition (ALD), in growth on one face of the film itself, so it says nothing of nucleation on another material. Its values are calculated, and use a measurement only where they say so. The precursor and the process may never have been tried, and volatility wasn't calculated. * marks an adsorbed species, (g) a gas and (s) a solid. Formulas show which atoms are joined, and no multiple bonds.", "caveat": "In rev-vdW-DF2's tests of this slab with Cl, CO and an adatom, a finer k-mesh than the energies' moved an energy of adsorption by up to 0.005 eV (0.2%), a wider cell (where the site was the same) by 0.007 eV (0.3%), and more held layers by 0.04 eV (2.1%), where the percentages are of those energies' mean size. The film is taken to be this form of the crystal, though it may grow in another, or be amorphous.", "series": ["Thermal ALD on tetragonal MoSi₂(110) with SiCl4 and then H2, in which the metal's precursor changes", "Thermal ALD on tetragonal MoSi₂(110) from MoCl5, in which the co-reactant changes", "Thermal ALD from MoCl5 and SiCl4 and then H2, in which the film or its face changes"], "conditions": "MoCl5 at 10 Pa for 2 s, then SiCl4 at 100 Pa for 10 s, then H2 at 100 Pa for 10 s, each followed by 5 s in vacuum.", "method": {"slab": "The slab was cut from the crystal at rev-vdW-DF2's lattice (a = 3.215, c = 7.867 Å), and is 6.8 Å thick, with its lowest 50% of atoms held and Mo and Si outermost. In rev-vdW-DF2 its surface energy is 8% above that of the lowest face that was tried, (112), at chemical potentials midway between those of the film's equilibria with its two neighbouring solids.", "dft": "Plane-wave PAW DFT in our DFT code. Each adsorbed fragment and each step was calculated alone on a slab about 11 to 14 Å wide. Learned potentials proposed poses and paths, and rev-vdW-DF2 gave the structures and the adsorbates' harmonic vibrations. r²SCAN+rVV10, optB88-vdW and RPBE are single points on those. optB88-vdW is close kin to rev-vdW-DF2, so their agreement shows little. RPBE has no dispersion, and can leave a molecule unbound on those structures, which acts as a false barrier to its landing, so its kinetics means little for bulky precursors.", "network": "The steps were listed by rule: the loss of each ligand, the scissions of small fragments, chosen transfers of H and of ligands, and the ways to volatile products. A step outside that list may be faster. A metal complex or silane that any of our cycles doses is taken only in the pose in which it lands, even where a step makes it on the face. Some have a form that is lower by 0.2 to about 2 eV, so such a step can be far too slow.", "rates": "Harmonic transition-state theory, on the adsorbates' own modes less a saddle's lowest, with those under 50 cm⁻¹ raised to that, and ideal gases with their full entropy. There's no tunnelling, and equivalent paths count once. Diffusion and a molecule's landing in its adsorbed state are assumed to have no barrier. An atom joins or leaves a solid, with no barrier, as a bare adatom. On a flat face a lone one usually lies well above the solid, so the last ligand may leave more easily at a real step or island. A metal atom can also do so with one of the face's O, as at a kink, and in a further run with one halogen. Either can give etching, which may or may not be real. Where DFT's layers of a compound film's own elements, or of Al or Zn, gather into islands, atoms also pass straight between those and the solids, which can speed etching as well as growth, though a step's values are a lone adatom's. Other atoms first have to leave theirs.", "simulation": "Our own mean-field rate equations, with 15 sites a nm² and nothing fitted to measurements, ran from the clean face for up to 100 cycles. Residues can go on building up for thousands, so even a growth that isn't marked as still changing may later fall, or stop. By-products never return, one with a metal, Si or B but no C or H leaves no faster than its vapour pressure in that functional allows (where it isn't also a reactant, and the calculated solids and 100 Pa of O2 can make it up; RPBE's is often many powers of ten above the others', and can give false etching), and the face keeps its structure. In a cycle, residues stay on top and block the face, and a solid that their chemical potentials favour is only noted. The precursor was also run by itself, on the steps that all its cycles on this face share, and once more with its metal's carbides, nitrides, oxides and phosphides free to grow and one atomic layer of the film within reach. Any carbon of its own can also become graphite, with no barrier, in a third such run, and in no other. In those three its own O, and its N except on a nitride, are crowded as its other fragments are. No other solid has a surface of its own, so the model can miss the growth of an oxide that ends a real window. The cycles ended sooner only where they repeated exactly, or were very slow to integrate. Any others are marked as still changing if their deposit varied by over 5% plus 0.005 atoms a nm² in the last 30, unless they swing. A swing's mean can depend on the time steps. The metal and each calculated compound of the film's two elements can grow, with no barrier to nucleation or to mixing, though a bare metal atom reaches a compound only through its pure solid, and one atomic layer of the earlier film can react in each cycle, or in the whole of a reactant's run by itself. Many windows rest on that depth. Si or B that nothing takes up stays adsorbed, so its dose limits itself by assumption. Bare foreign adatoms that are under 1e-20 a site name no solid, unless the face also holds islands of them, or bare carbon chains.", "crowding": "A fragment's binding weakens as in DFT's layers of it, or of one with the same two or more atoms other than H, and steeply beyond the densest, which a small cell can make too sharp for a large ligand. Any other, and NH3, is raised by the layer's spreading pressure times its van der Waals footprint, and if it's volatile by at most its binding. Any attraction in DFT's layers is left out, unless single atoms gather into islands. A gas with a calculated vapour pressure counts as volatile above 1e-4 Pa, a sharp switch that can itself start or stop the growth. Only this cycle's own layers lend their curves, so another cycle on this face may crowd the same fragment differently. A molecule that may lie on top of the layer takes almost no room, so one that evaporates slowly can pile up past a layer. A metal complex's saddle is raised as its reactants are, and any other by the mean of its two sides. There are no hydrogen bonds between unlike species, so NH3 and H2O are hindered too much. In 5678 of our rev-vdW-DF2 calculations of a fragment or a saddle in a layer of another, made after this rule was chosen, the mean rise was 0.52 eV, and 0.80 eV by this rule, whose mean error was 0.50 eV (77% of the rises' mean size). 40% of those layers were of O, CO, Cl or F, and 75% on pure metals. A full layer can jam, since a step's products need their whole size in it, which can give a false lack of growth. Growth can be very sensitive to those sizes: making one residue 7% smaller cut one cycle's a hundredfold, and giving fragments that differ only in H their own sizes, in place of one, moved some onsets by over 200 K, in several functionals alike. The model also assumes that H crowds only H, that bare metal atoms crowd only each other, that a co-reactant's own O, N, halogen, Si, B, Al or Zn species crowd only each other (but for O beside a halide or oxide precursor), and that all the rest crowd each other. In DFT's layers those groups do crowd each other. The assumption stands in for a real layer's defects and for reactions on top of it, so the groups' amounts can add up to more than a real face holds. One further run has a single group."}, "checks_against_measurements": ["This model missed our pass mark against published processes (70% of each outcome right, and temperatures within 50 K, better than guessing their median and 75% in order). So did an earlier version, whose cases guided its changes. It ran at its own doses, on flat faces, and is fitted to no case, but wasn't built blind to any. Growth counted, self-limited or not, at any temperature that the paper tried, unless one foreign solid stayed favoured. The figures are rev-vdW-DF2's. Its new cases are too few for a pass. Of 6 processes that grew the metal, it grew it in 3, but all of those are just old cases with one more dose. In 6 that grew an oxide or a nitride, it grew no metal, but nothing else either. For 7 precursors, its temperatures of decomposition were a mean 219 K from the published ones (42% of the absolute temperature; +162 K with its sign), or 120 K (23%; +40 K) if their carbon can become graphite, against 85 K for guessing their median. Many of the published ones are only upper bounds, and one is disputed. On the old cases, which are no test of the changes, it grew the metal in 19 of the 24 that did (RPBE in 4, and rev-vdW-DF2 in 2 if every adsorbate crowds every other), and wrongly in 3 of the 11 that didn't. It was off by 78 K (16%; +58 K) in 18 lowest reported temperatures of growth, against 47 K for guessing, and by 267 K (50%; +255 K) in 8 of decomposition, or 126 K (24%; +37 K) with graphite, against 86 K. Temperatures outside 50 to 650 °C count as those ends, and without graphite 9 of the 15 precursors didn't decompose below 650 °C. Most of the processes that grew the metal burn the ligands of Ru, Rh or Ir, and none confirms the model's growth from a chloride, or of a silicide or an aluminide.", "The model also missed our pass mark on published processes for Co, Cu, Ni, Pt, W and four nitrides, with no silicide or aluminide among them. They were listed beforehand, but the model was then changed after runs on closely related cycles, and a few weren't calculated. In rev-vdW-DF2 it grew the metal in 13 of 15 that did (7 if every adsorbate crowds every other, and 4 in RPBE), though two of those were only a Cu precursor's own decomposition. The count stayed at 13 until more of nitrogen's steps were added, which made it 14, but that came after these results had been seen, so the gain is no test. It grew the metal in just 2 of 12 more that had been set aside as poorer tests. It grew a conducting nitride in 2 of 10 that did, and only from 450 °C. Of 28 that gave an oxide, another nitride or nothing, it wrongly grew the conductor in 11 (4 with that crowding), and nothing in 14. With O₂ or O₃ as the only co-reactant, all 12 processes of Co, Cu, Ni and W really gave oxides, but it gave the metal in 7. It was off by a mean 122 K (23% of the absolute temperature; +89 K with its sign) in 11 lowest reported temperatures of growth, most of all on the nitrides, against 79 K for guessing their median. In 11 temperatures of decomposition, many only bounds and none on Cu or Ni, it was off by 264 K (51%; +264 K), or 135 K (26%; +84 K) with graphite, against 66 K. Those figures count as 650 °C the 2 that didn't grow below that, and the 7 that didn't decompose (1 with graphite).", "Against the tabulated enthalpies of 26 whole reactions of 12 precursors (halides, carbonyls and RuO₄), for each molecule of precursor, the mean absolute error was 1.57 eV (47% of the mean size) in rev-vdW-DF2, 1.59 (47%) in r²SCAN+rVV10, 1.94 (57%) in optB88-vdW and 1.76 (52%) in RPBE. Every one was too far uphill in every method, so the methods' spread doesn't show this error. VASP repeated three of them in all but RPBE, and was a further 0.05 to 0.36 eV uphill (2% to 13% of the error). In rev-vdW-DF2, 93 differences between them of over 0.3 eV (5.1 on average) were 15% off, and 95% had the right sign. So rev-vdW-DF2 missed our pass mark (0.5 eV and 15%). For 3 that burn two precursors' ligands, the mean absolute error was 5.53 eV (8.9% of the mean size) in rev-vdW-DF2, 4.46 (7.1%) in r²SCAN+rVV10, 5.67 (9.1%) in optB88-vdW and 4.88 (7.8%) in RPBE. So rev-vdW-DF2 missed our pass mark (the same).", "Against 15 barriers of small molecules on Ru, Rh, Ir and NiAl, derived from measurements (three are those of functionals that match molecular beams, one of them RPBE), the mean absolute error was 0.41 eV (46% of the mean size) in rev-vdW-DF2, 0.50 (55%) in r²SCAN+rVV10, 0.35 (39%) in optB88-vdW and 0.16 (18%) in RPBE. On average rev-vdW-DF2 put the 7 from the gas 0.56 eV (77%) too low, the 5 splittings on the surface 0.29 eV (31%) too low and the 3 recombinations 0.28 eV (22%) too high. In rev-vdW-DF2, 29 differences between them of over 0.2 eV (0.87 on average) were 58% off, and 86% had the right sign. So rev-vdW-DF2 missed our pass mark (0.2 eV and 25%, with differences under 50% off and 85% right in sign). RPBE met it. Trends between faces are barely tested. No measured case had a halogen, a precursor or a large ligand, or was on Mo or a silicide.", "Against 9 binding energies of H, O and small molecules on Ru, Rh and Ir, derived from measurements, the mean absolute error was 0.33 eV (29% of the mean size) in rev-vdW-DF2, 0.49 (43%) in r²SCAN+rVV10, 0.33 (29%) in optB88-vdW and 0.29 (25%) in RPBE. In rev-vdW-DF2, all of them were too strong. RPBE's error is mostly that of NH₃ and two alkanes, which it binds too weakly or not at all. In rev-vdW-DF2, 7 differences between them of over 0.2 eV (0.61 on average) were 25% off, and 100% had the right sign. So rev-vdW-DF2 missed our pass mark (0.2 eV and 25%, with differences under 50% off and 85% right in sign). Trends between faces are barely tested. No measured case had a halogen, a precursor or a large ligand, or was on Mo or a compound."], "this_network": {"fragments": 26, "steps": {"with a saddle": 30, "with no saddle on their lowest proposed path": 2, "with an estimated top": 2, "dropped, since a fragment of theirs falls apart by itself": 1}, "layers": 7}, "how_steps_are_given": "Each functional's list is the reaction energy and the barrier (electronic, in eV), and log10 of the rate constant per second at 200, 300 and 400 °C. All are for the bare face, and count from reactants that lie apart, so crowding changes them. A rate is the constant times each reactant's coverage, and a landing's is for one site at its dose's pressure. The bonds and the prefactor are rev-vdW-DF2's, and the prefactor goes with the electronic barrier at 300 °C. The lists of fastest steps rank only scissions, chosen transfers and desorption, and not additions or most other reverse steps, which may be faster.", "cycle": {"simulation": "rev-vdW-DF2's at 350 °C", "outcome": "self-limited growth, off the film's composition", "its last cycle's balance for each Mo atom, to two figures, without traces but with side reactions, which an endless supply of gas can make huge": "7600 MoCl5(g) + 6.3 H2(g) → Mo(s) + 7600 MoCl4(g) + 3800 Cl2(g) + 13 HCl(g)", "doubt": "For its gases to leave at 350 °C, the model's crowding has to weaken their binding: MoCl4's by at least 2.6 eV and Cl2's by at least 2.6 eV. On a real face they may stay, or react in another way.", "route": "One closed route along that cycle's net flows, for one unit of Mo. Others run beside it, so its net reaction needn't be the balance. On balance this route takes up no SiCl4.", "net": {"reaction": "MoCl5(g) + 5/2 H2(g) → Mo(s) + 5 HCl(g)", "electronic energy, and free energy at 200, 300 and 400 °C with each gas at 1 bar, in eV": {"rev-vdW-DF2": [0.67, -0.34, -0.55, -0.76], "r²SCAN+rVV10": [0.77, -0.23, -0.45, -0.65], "optB88-vdW": [1.02, 0.02, -0.2, -0.4], "RPBE": [0.49, -0.52, -0.73, -0.94]}, "agreement": "The functionals agree on the sign at 300 °C, where they differ by up to 0.53 eV, or 110% of its mean size.", "by_other_methods": {"about": "Enthalpy at 298 K, partly from measurement. The gases and the solid's free atoms are in each method, in Gaussians, with rev-vdW-DF2's vibrations. The atoms condense by their elements' measured enthalpies of sublimation (CRC Handbook, 2000), and a compound forms from its elements in rev-vdW-DF2. It has no spin–orbit coupling, whose lowering of a heavy atom would put deposition further downhill. No rate or simulation uses it. Against the tabulated enthalpies of 12 reductions of gaseous halides and oxides by H₂, the mean absolute error was 0.46 eV (20% of the mean size) in ωB97M-V, 0.55 (23%) in ωB97M(2) and 0.35 (15%) in CCSD(T). So ωB97M-V missed our pass mark (0.5 eV and 15%). On the 26 reactions by which the slabs' methods were checked, the mean absolute error was 0.72 eV (21% of the mean size) in ωB97M-V, 0.85 (25%) in ωB97M(2) and 0.32 (9.4%) in CCSD(T). On the 3 that burn ligands, the mean absolute error was 1.68 eV (2.7% of the mean size) in ωB97M-V, 1.68 (2.7%) in ωB97M(2) and 0.32 (2.1%) in CCSD(T) (on the 1 that gave a value). No scored case had Rh or Ir.", "enthalpy_at_25_°C_eV": {"CCSD(T)": -1.01, "ωB97M-V": -1.13, "ωB97M(2)": -0.66}}}, "doses": [{"dose": "MoCl5", "sum": "MoCl5(g) → MoCl5*", "steps": [{"step": "MoCl5(g) → MoCl5*", "rev-vdW-DF2": [-5.8, 0.0, 3.7, 3.6, 3.6], "r²SCAN+rVV10": [-6.05, 0.0, 3.7, 3.6, 3.6], "optB88-vdW": [-5.74, 0.0, 3.7, 3.6, 3.6], "RPBE": [-3.82, 0.0, 3.7, 3.6, 3.6]}]}, {"dose": "H2", "sum": "MoCl5* + 5/2 H2(g) → Mo(s) + 5 HCl(g)", "steps": [{"step": "MoCl5* → MoCl4* + Cl*", "rev-vdW-DF2": [-0.53, 0.42, 8.6, 9.3, 9.9], "r²SCAN+rVV10": [-0.57, 0.41, 8.6, 9.4, 10.0], "optB88-vdW": [-0.55, 0.39, 8.8, 9.6, 10.1], "RPBE": [-0.53, 0.3, 9.8, 10.4, 10.8], "bonds_at_the_saddle": "Mo–Cl 3.73 Å", "log10_prefactor": 13.0}, {"step": "MoCl4* → MoCl3* + Cl*", "rev-vdW-DF2": [0.39, 0.67, 6.2, 7.4, 8.3], "r²SCAN+rVV10": [0.32, 0.59, 7.0, 8.1, 8.9], "optB88-vdW": [0.33, 0.63, 6.6, 7.8, 8.6], "RPBE": [0.2, 0.57, 7.2, 8.3, 9.0], "bonds_at_the_saddle": "Mo–Cl 3.41 Å", "log10_prefactor": 13.3}, {"step": "MoCl3* → MoCl2* + Cl*", "note": "Its lowest proposed path only rose, with no saddle, so the barrier is a lower bound for that path.", "rev-vdW-DF2": [-0.01, 0.07, 11.7, 11.8, 11.9], "r²SCAN+rVV10": [0.03, 0.05, 11.8, 11.9, 12.0], "optB88-vdW": [-0.03, 0.06, 11.8, 11.9, 11.9], "RPBE": [-0.09, 0.07, 11.7, 11.8, 11.9], "log10_prefactor": 12.4}, {"step": "MoCl2* → MoCl* + Cl*", "rev-vdW-DF2": [0.58, 0.82, 4.2, 5.7, 6.8], "r²SCAN+rVV10": [0.88, 1.15, 0.7, 2.8, 4.3], "optB88-vdW": [0.52, 0.79, 4.5, 5.9, 7.0], "RPBE": [0.34, 0.67, 5.8, 7.0, 7.9], "bonds_at_the_saddle": "Mo–Cl 3.29 Å", "log10_prefactor": 12.9}, {"step": "H2(g) → H2*", "times": "5/2", "rev-vdW-DF2": [-0.61, 0.0, 5.8, 5.7, 5.7], "r²SCAN+rVV10": [-0.69, 0.0, 5.8, 5.7, 5.7], "optB88-vdW": [-0.55, 0.0, 5.8, 5.7, 5.7], "RPBE": [-0.38, 0.0, 5.8, 5.7, 5.7]}, {"step": "MoCl* → Mo* + Cl*", "rev-vdW-DF2": [0.68, 0.84, 3.5, 5.0, 6.1], "r²SCAN+rVV10": [0.81, 0.96, 2.2, 4.0, 5.2], "optB88-vdW": [0.68, 0.85, 3.4, 4.9, 6.0], "RPBE": [0.89, 1.07, 1.0, 3.0, 4.4], "bonds_at_the_saddle": "Mo–Cl 3.49 Å", "log10_prefactor": 12.4}, {"step": "H2* → 2 H*", "times": "5/2", "rev-vdW-DF2": [0.14, 0.29, 10.7, 11.1, 11.4], "r²SCAN+rVV10": [0.21, 0.31, 10.4, 10.9, 11.2], "optB88-vdW": [0.1, 0.32, 10.4, 10.8, 11.2], "RPBE": [0.2, 0.31, 10.5, 10.9, 11.2], "bonds_at_the_saddle": "H–H 1.38 Å", "log10_prefactor": 13.6}, {"step": "Cl* + H* → HCl*", "times": "5", "rev-vdW-DF2": [1.17, 1.21, 0.2, 2.5, 4.1], "r²SCAN+rVV10": [1.17, 1.2, 0.2, 2.5, 4.1], "optB88-vdW": [1.23, 1.27, -0.5, 1.9, 3.6], "RPBE": [1.1, 1.12, 1.0, 3.2, 4.7], "bonds_at_the_saddle": "Cl–H 1.34 Å", "log10_prefactor": 13.1}, {"step": "HCl* → HCl(g)", "times": "5", "rev-vdW-DF2": [0.51, 0.51, 9.6, 10.4, 10.9], "r²SCAN+rVV10": [0.55, 0.55, 9.1, 10.0, 10.6], "optB88-vdW": [0.51, 0.51, 9.5, 10.3, 10.9], "RPBE": [0.04, 0.04, 13.0, 13.1, 13.1], "log10_prefactor": 14.9}, {"step": "Mo* → Mo(s)", "reaction_energy_eV": {"rev-vdW-DF2": -1.89, "r²SCAN+rVV10": -2.04, "optB88-vdW": -1.8, "RPBE": -1.8}}]}]}, "competing_reactions": {"fastest_steps_of_each_reactant_and_ligand": {"MoCl5*": [{"step": "MoCl5* → MoCl4* + Cl*", "values": "as above"}, {"step": "MoCl5* + Si* → MoCl4* + SiCl*", "rev-vdW-DF2": [-0.11, 0.74, 5.0, 6.4, 7.4], "r²SCAN+rVV10": [-0.22, 0.79, 4.6, 6.0, 7.1], "optB88-vdW": [-0.09, 0.71, 5.4, 6.7, 7.7], "RPBE": [-0.34, 0.63, 6.3, 7.4, 8.3], "bonds_at_the_saddle": "Mo–Cl 3.80 Å, Cl–Si 2.39 Å", "log10_prefactor": 13.0}, {"step": "MoCl5* + SiCl3* → MoCl4* + SiCl4*", "rev-vdW-DF2": [-0.06, 0.8, 4.6, 6.1, 7.1], "r²SCAN+rVV10": [-0.1, 0.78, 4.8, 6.2, 7.3], "optB88-vdW": [-0.1, 0.71, 5.6, 6.9, 7.9], "RPBE": [-0.02, 0.73, 5.4, 6.7, 7.7], "bonds_at_the_saddle": "Mo–Cl 3.63 Å, Cl–Si 2.86 Å", "log10_prefactor": 13.1}, {"step": "MoCl5* → MoCl5(g)", "rev-vdW-DF2": [5.8, 5.8, -42.3, -31.7, -24.3], "r²SCAN+rVV10": [6.05, 6.05, -44.9, -33.9, -26.1], "optB88-vdW": [5.74, 5.74, -41.6, -31.2, -23.8], "RPBE": [3.82, 3.82, -21.1, -14.3, -9.4], "log10_prefactor": 19.3}], "SiCl4*": [{"step": "SiCl4* → SiCl3* + Cl*", "rev-vdW-DF2": [-0.46, 0.29, 9.4, 9.9, 10.3], "r²SCAN+rVV10": [-0.47, 0.25, 9.8, 10.3, 10.6], "optB88-vdW": [-0.45, 0.28, 9.5, 10.0, 10.4], "RPBE": [-0.51, 0.25, 9.8, 10.3, 10.6], "bonds_at_the_saddle": "Si–Cl 4.05 Å", "log10_prefactor": 12.5}, {"step": "SiCl4* → SiCl4(g)", "rev-vdW-DF2": [1.82, 1.82, -3.1, 0.2, 2.4], "r²SCAN+rVV10": [1.62, 1.62, -0.9, 1.9, 3.9], "optB88-vdW": [1.85, 1.85, -3.3, -0.1, 2.2], "RPBE": [0.37, 0.37, 12.5, 13.0, 13.1], "log10_prefactor": 16.2}], "H2*": [{"step": "H2* → 2 H*", "values": "as above"}, {"step": "H2* → H2(g)", "rev-vdW-DF2": [0.61, 0.61, 8.6, 9.6, 10.3], "r²SCAN+rVV10": [0.69, 0.69, 7.7, 8.9, 9.7], "optB88-vdW": [0.55, 0.55, 9.3, 10.1, 10.7], "RPBE": [0.38, 0.38, 11.1, 11.6, 12.0], "log10_prefactor": 15.0}, {"step": "H2* + Cl* → HCl* + H*", "rev-vdW-DF2": [1.31, 1.33, -1.4, 1.0, 2.6], "r²SCAN+rVV10": [1.38, 1.41, -2.3, 0.2, 2.0], "optB88-vdW": [1.33, 1.35, -1.6, 0.8, 2.5], "RPBE": [1.3, 1.33, -1.4, 1.0, 2.6], "bonds_at_the_saddle": "H–H 1.67 Å, H–Cl 1.36 Å", "log10_prefactor": 12.7}]}, "the_precursor_alone": {"about": "One dose and purge of the precursor on the clean face at 400 °C, in rev-vdW-DF2's simulation.", "gases_given_off_less_taken_up_per_nm2": {"MoCl5(g)": -14000, "MoCl4(g)": 14000, "Cl2(g)": 7000, "SiCl4(g)": 10, "Cl(g)": 0.048}, "left_on_each_nm2": {"Cl*": 6.9, "MoCl5*": 0.57}, "doubt": "For its gases to leave at 400 °C, the model's crowding has to weaken their binding: MoCl4's by at least 2.4 eV and Cl2's by at least 2.4 eV. On a real face they may stay, or react in another way.", "one_of_its_routes": "MoCl5(g) → MoCl4(g) + 1/2 Cl2(g)", "steps": [{"step": "MoCl5(g) → MoCl5*", "values": "as above"}, {"step": "MoCl5* → MoCl4* + Cl*", "values": "as above"}, {"step": "MoCl4* → MoCl4(g)", "rev-vdW-DF2": [5.08, 5.08, -34.6, -25.4, -18.9], "r²SCAN+rVV10": [5.08, 5.08, -34.7, -25.4, -19.0], "optB88-vdW": [4.99, 4.99, -33.7, -24.6, -18.3], "RPBE": [3.08, 3.08, -13.3, -7.8, -4.0], "log10_prefactor": 19.3}, {"step": "2 Cl* → Cl2(g)", "times": "1/2", "note": "No minimum was found for Cl2*, whose pieces stand for it.", "rev-vdW-DF2": [4.62, 4.62, -33.6, -25.2, -19.3], "r²SCAN+rVV10": [4.88, 4.88, -36.3, -27.4, -21.2], "optB88-vdW": [4.72, 4.72, -34.6, -26.0, -20.0], "RPBE": [3.93, 3.93, -26.2, -19.0, -14.0], "log10_prefactor": 15.5}]}, "by_thermodynamics": {"about": "Each reactant's most favourable overall reaction by itself or with the film, whatever its rate, among the calculated solids and this network's gases, by rev-vdW-DF2's free energy at 300 °C.", "MoCl5": {"reaction": "1.321 MoSi2(s) + MoCl5(g) → 0.4643 Mo5Si3(s) + 5/4 SiCl4(g)", "electronic energy, and free energy at 200, 300 and 400 °C with each gas at 1 bar, in eV": {"rev-vdW-DF2": [-2.58, -2.65, -2.66, -2.68], "r²SCAN+rVV10": [-2.73, -2.8, -2.82, -2.83], "optB88-vdW": [-2.62, -2.69, -2.71, -2.72], "RPBE": [-2.53, -2.6, -2.62, -2.63]}, "agreement": "The functionals agree on the sign at 300 °C, where they differ by up to 0.20 eV, or 7% of its mean size."}, "SiCl4": "none", "H2": "none"}, "decomposition_in_the_gas": {"method": "Single points in Gaussian bases in our DFT code, on PBE0-D3(BJ) structures, for the single steps that a search with the learned potential OrbMol-v2 found likeliest. Saddles have transition-state theory's rates, and bonds that break without one a ceiling, from rejoining at every collision. The rates are for 10 Pa of the vapour in 100 Pa of N2, and are forward ones alone, so less is lost where the products rejoin. Surfaces, chains and routes of several steps aren't counted, and can be far faster. Against 5 measured rates of silanes' and aluminium alkyls' eliminations at high pressure, the rates were off by a mean factor of 18.1 in ωB97M-V, 19.8 in PBE0-D3(BJ) and 86.0 in r²SCAN-D4. As free-energy barriers, in ωB97M-V, 8 differences between them of over 0.2 eV (0.68 on average) were 29% off, and 100% had the right sign. So ωB97M-V missed our pass mark (tenfold, with differences under 50% off and 85% right in sign). No transition metal's rate was checked, nor the slowing at low pressure. These rates aren't in the simulation.", "MoCl5": {"fastest_at_400_°C": "MoCl5 → MoCl4 + Cl", "log10 of a ceiling on the calculated channels' forward rate per second at 200, 300 and 400 °C": {"ωB97M-V": [-2.2, 0.4, 2.0], "PBE0-D3(BJ)": [-3.7, -0.8, 1.1], "r²SCAN-D4": [-5.9, -2.4, -0.1], "ωB97M(2)": [-4.0, -1.0, 0.9], "CCSD(T)": [-3.0, -0.3, 1.5]}}, "SiCl4": {"fastest_at_400_°C": "SiCl4 → SiCl3 + Cl", "log10 of a ceiling on the calculated channels' forward rate per second at 200, 300 and 400 °C": {"ωB97M-V": [-33.7, -25.2, -19.3], "PBE0-D3(BJ)": [-31.8, -23.6, -18.0], "r²SCAN-D4": [-31.6, -23.5, -17.9], "ωB97M(2)": [-33.3, -24.9, -19.1], "CCSD(T)": [-32.7, -24.4, -18.6]}}, "H2": {"fastest_at_400_°C": "H2 → 2 H", "log10 of a ceiling on the calculated channels' forward rate per second at 200, 300 and 400 °C": {"ωB97M-V": [-39.8, -31.6, -25.8], "PBE0-D3(BJ)": [-38.0, -30.1, -24.5], "r²SCAN-D4": [-39.4, -31.3, -25.6], "ωB97M(2)": [-39.8, -31.6, -25.8], "CCSD(T)": [-40.2, -31.9, -26.1]}}}}, "simulated_growth": {"about": "Simulated every 25 °C. Growth is the metal's atoms a nm² in the last cycle, and counts from 0.15. It's unlimited, as in chemical vapour deposition, if it's over 30 or if a dose of the precursor by itself still deposits over a quarter as much after 200 to 1,900 s of it, on the shared steps, which lack any traps or routes that this cycle's add. That deposit may then still be changing, by tenfold or more. What one reactant deposits otherwise is named at about that share, and etching is a net loss of the metal. Such rates assume an endless supply of gas. Self-limited growth needn't be saturated, since the cycle may clear the residues that stop a reactant by itself. A window is where growth is self-limited, the metal's share of the deposit is within 9 at.% of the film's, the precursor doesn't go on depositing with its residues, and no foreign solid is named. One is named only if it's favoured at the end of every dose (in unlimited growth, of the precursor's), among the elements and the incomplete set of compounds, nearly all binary, that were calculated. The face also has to hold over one atom a nm² of each of its foreign elements, even if only in whole ligands, so a solid may be favoured within a window too. Of several, the one that gains most for each of its atoms is named, though another may be more stable. All four functionals put every checked deposition from a halide, a carbonyl or RuO4 too far uphill, by about half of its enthalpy's mean size, so a lack of growth, or etching, may be false even where they agree.", "doubt": "Up to 400 °C the film is etched as MoCl4 in only some functionals (350 to 400 °C in RPBE), so that may be their error. In rev-vdW-DF2 at 200 °C a dose converts or removes nearly all of the main solid in the one layer within reach, so with a deeper reach it might go on.", "rev-vdW-DF2": {"outcomes": {"50 to 150 °C": "no growth of MoSi2, with solid MoCl2 favoured", "175 °C": "no growth of MoSi2", "200 °C": "no growth of MoSi2; a dose converts or removes nearly all of the main solid within reach, so the amounts may depend on that assumed depth", "225 to 275 °C": "no growth of MoSi2", "300 to 475 °C": "self-limited growth, off the film's composition", "500 to 525 °C": "etching", "550 to 650 °C": "etching; a dose converts or removes nearly all of the main solid within reach, so the amounts may depend on that assumed depth"}, "°C": [100, 150, 200, 250, 300, 350, 400], "Mo in a cycle": [0, 0, 0, 0, 0.51, 0.78, 0.56], "Si in a cycle": [-0.062, 0, 0, 0, 0, 0, 0], "Mo from the precursor alone": [0, 0, 0, 0, 0, 0, -0.018], "still_changing_in_the_last_cycle": "100 °C", "where_the_film_loses_almost_only_Si,_which_can't_last": "75 °C", "at_275_°C_where_the_cycles_give_no_growth": {"left_on_each_nm2": {"MoCl4*": 1.1, "Cl*": 0.81}, "most_limiting_step": "HCl* → HCl(g), in the dose and purge of H2. Its barrier on the bare face is 0.51 eV. Made ten times faster both ways, it raises the growth a few cycles later from 0.1 to 0.64, the most of 7 tried that pile up no residue. Over the last 20 of 200 more cycles the mean growth is 0.64 with that haste, and 0.1 without."}}, "r²SCAN+rVV10": {"outcomes": {"50 to 75 °C": "no growth of MoSi2, with solid MoCl2 favoured", "100 to 500 °C": "no growth of MoSi2", "525 to 550 °C": "etching", "575 to 650 °C": "etching; a dose converts or removes nearly all of the main solid within reach, so the amounts may depend on that assumed depth"}, "°C": [100, 150, 200, 250, 300, 350, 400], "Mo in a cycle": [0, 0, 0, 0, 0, 0, 0], "Si in a cycle": [-0.094, 0, 0, 0, 0, 0, 0], "Mo from the precursor alone": [0, 0, 0, 0, 0, 0, 0], "where_the_film_loses_almost_only_Si,_which_can't_last": "100 °C", "at_400_°C_where_the_cycles_give_no_growth": {"left_on_each_nm2": {}, "most_limiting_step": "2 Cl* → Cl2(g), in the dose and purge of MoCl5. Its barrier on the bare face is 4.88 eV. Made ten times faster both ways, it raises the growth a few cycles later from -0.00044 to 0.058, the most of 11 tried that pile up no residue. Over the last 20 of 200 more cycles the mean growth is 0.058 with that haste, and -0.00044 without."}}, "optB88-vdW": {"outcomes": {"50 °C": "no growth of MoSi2", "75 to 125 °C": "no growth of MoSi2, with solid MoCl2 favoured", "150 to 275 °C": "no growth of MoSi2", "300 to 400 °C": "self-limited growth, off the film's composition", "425 to 450 °C": "no growth of MoSi2", "475 to 500 °C": "etching", "525 to 650 °C": "etching; a dose converts or removes nearly all of the main solid within reach, so the amounts may depend on that assumed depth"}, "°C": [100, 150, 200, 250, 300, 350, 400], "Mo in a cycle": [0, 0, 0, 0, 0.23, 0.29, 0.17], "Si in a cycle": [0, 0, 0, 0, 0, 0, 0], "Mo from the precursor alone": [0, 0, 0, 0, 0, 0, -0.27], "still_changing_in_the_last_cycle": "75 °C", "where_the_film_loses_almost_only_Si,_which_can't_last": "50 °C", "at_275_°C_where_the_cycles_give_no_growth": {"left_on_each_nm2": {"Cl*": 1.6, "MoCl4*": 0.67}, "most_limiting_step": "HCl* → HCl(g), in the dose and purge of H2. Its barrier on the bare face is 0.51 eV. Made ten times faster both ways, it raises the growth a few cycles later from 0.017 to 0.3, the most of 10 tried that pile up no residue. Over the last 20 of 200 more cycles the mean growth is 0.3 with that haste, and 0.017 without."}}, "RPBE": {"outcomes": {"50 to 325 °C": "no growth of MoSi2", "350 to 375 °C": "etching", "400 to 650 °C": "etching; a dose converts or removes nearly all of the main solid within reach, so the amounts may depend on that assumed depth"}, "°C": [100, 150, 200, 250, 300, 350, 400], "Mo in a cycle": [0, 0, 0, 0, -0.025, -0.37, -3.2], "Si in a cycle": [0, 0, 0, 0, -0.051, -0.73, -6.4], "Mo from the precursor alone": [0, 0, 0, 0, -0.011, "etches all within reach", "etches all within reach"], "at_325_°C_where_the_cycles_give_no_growth": {"left_on_each_nm2": {}}}, "rev-vdW-DF2, if every adsorbate crowds every other": {"50 to 175 °C": "no growth of MoSi2, with solid MoCl2 favoured", "200 to 275 °C": "no growth of MoSi2", "300 to 475 °C": "self-limited growth, off the film's composition", "500 °C": "no growth of MoSi2", "525 °C": "etching", "550 to 650 °C": "etching; a dose converts or removes nearly all of the main solid within reach, so the amounts may depend on that assumed depth"}, "rev-vdW-DF2, if a metal atom can join or leave the film with one halogen, as at a kink": {"50 to 150 °C": "no growth of MoSi2, with solid MoCl2 favoured", "175 °C": "no growth of MoSi2", "200 to 250 °C": "etching", "275 to 300 °C": "self-limited growth, off the film's composition", "325 °C": "etching", "350 to 650 °C": "etching; a dose converts or removes nearly all of the main solid within reach, so the amounts may depend on that assumed depth"}}, "one_simulated_cycle": {"about": "Cycle 7 of rev-vdW-DF2's simulation at 350 °C, on each nm². Only the largest amounts are given.", "doses": [{"dose": "MoCl5", "gases_given_off_less_taken_up": {"MoCl5(g)": -6000, "MoCl4(g)": 5900, "Cl2(g)": 3000}, "left_after_its_purge": {"Cl*": 6.5, "MoCl5*": 0.78}, "change_in_solids": {}}, {"dose": "SiCl4", "gases_given_off_less_taken_up": {"Cl2(g)": 0.055}, "left_after_its_purge": {"Cl*": 6.4, "MoCl5*": 0.78}, "change_in_solids": {}}, {"dose": "H2", "gases_given_off_less_taken_up": {"HCl(g)": 9.8, "H2(g)": -4.9}, "left_after_its_purge": {"Cl*": 0.52}, "change_in_solids": {"Mo(s)": 0.78}}]}, "simulated_window_up_to_400_°C": {"rev-vdW-DF2": "none", "r²SCAN+rVV10": "none", "optB88-vdW": "none", "RPBE": "none", "agreement": "No functional has one.", "rev-vdW-DF2, if every adsorbate crowds every other": "none", "rev-vdW-DF2, if a metal atom can join or leave the film with one halogen, as at a kink": "none", "self-limited growth, without the window's other conditions": {"rev-vdW-DF2": "300 to 400 °C", "r²SCAN+rVV10": "none", "optB88-vdW": "300 to 400 °C", "RPBE": "none"}}}